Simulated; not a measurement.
{"formula": "SrCu2SiP", "space_group": "I4mm", "property": "optical response and colour of a metal", "method": {"name": "r²SCAN", "program": "dft", "known_error": "In our tests on 21 metals, its reflectance near 633 nm missed the measured one by 4 percentage points in the median, but by 19 to 28 in copper, TiN and AuAl₂, and in an earlier test by 38 in VN."}, "notes": ["The spectrum is that of independent particles, without local fields or spin–orbit coupling. The free electrons' damping isn't calculated, but taken as 0.1 eV. The transitions between bands are smeared by 0.1 eV, and their lifetimes, which would smooth peaks and dips, are left out.", "A reflectance is a flat surface's at normal incidence, and the colour is that of its mirror reflection in daylight. They and ε are means over polarisations. The film is free-standing and has that mean ε, and the sunlight is AM1.5G. The sphere is far smaller than the wavelength, and a value for a range is a mean over photon energy.", "r²SCAN puts the filled d bands of Cu too high, so any transitions from them begin too low, in a true metal by some tenths of an eV.", "The lowest plasmon is taken as the first energy at which ε₁ rises through zero with an ε₂ under 2, or under 5 if that zero is sharp. The strongest peak of energy loss can lie far higher. Over 8 eV ε₁ often grazes zero, so the plasmon can be many eV wide, and another zero could have counted. Its energy hasn't been tested against measurement."], "values": {"unscreened_plasma_energy_of_free_electrons_eV": 4.52, "least_unscreened_plasma_energy_over_polarisations_eV": 4.1, "polarisation_of_plasmon_and_onset": "across c", "lowest_plasmon_eV": 15.19, "interband_onset_eV": null, "reflectance_percent": {"450 nm": 39, "550 nm": 39, "633 nm": 40, "650 nm": 40}, "permittivity_at_633_nm": {"ε1": 4.6, "ε2": 15}, "interband_ε2": {"0.5 eV": 8.6, "0.75 eV": 7.5, "1 eV": 5.0, "1.25 eV": 4.8, "1.5 eV": 8.5, "2 eV": 14, "3 eV": 12, "5 eV": 8.4}, "colour_CIELAB": {"L*": 69, "a*": -1, "b*": 0, "C*": 1}, "sunlight_absorbed_by_an_opaque_piece_percent": 54, "daylight_through_a_10_nm_film_percent": 34, "width_of_hyperbolic_range_eV": 0.22, "absorption_of_a_small_sphere_in_water_um2_per_um3": {"400 to 700 nm": 13, "700 to 1350 nm": 10}, "mean_interband_ε2_from_800_to_2500_nm": 6.5}, "structure": {"cell": {"a": 4.128, "c": 9.894}, "sites": [["Sr", "2a", 0, 0, 0], ["Cu", "4b", 0, 0.5, 0.2486], ["Si", "2a", 0, 0, 0.3726], ["P", "2a", 0, 0, 0.6114]], "relaxed_in": "r²SCAN", "starting_structure": "a calculated one from the Open Quantum Materials Database"}, "ground_state": {"method": "r²SCAN", "program": "dft", "energy_above_hull_meV_per_atom": 69, "magnetic_order": "none"}, "notes_on_the_results": {"notes": ["The free electrons' plasma energy is 4.52 eV (4.7 across c and 4.1 along c). The plasmon is given for light polarised across c, where the crystal conducts best. That polarisation's ε₁ first rises through zero at 1.37 eV, but with an ε₂ of 4.3 that is too damped to count as a plasmon. With such a loss a zero counts only if its width is under a fifth of its energy, and this one's width is 0.28 eV, which depends on the assumed damping. The lowest zero that is sharp, or has little loss, is the plasmon at 15.19 eV.", "Up to 8 eV, the mean ε₂ of the transitions between bands has local peaks of 16 at 1.8 eV, 12 at 3.0 eV and 12 at 3.9 eV. For light polarised across c, the ε₂ of the transitions between bands is already over 1 at 0.3 eV, the lowest energy that is looked at, so no onset is given. A clear window, in which it stays under 1 just above the plasmon, is looked for only where the plasmon lies under 5 eV.", "At 633 nm, by axis, ε is 4.9 + 7.8i across c and 4.1 + 28i along c. Depending on the polarisation, it reflects 31% across c and 57% along c, a contrast of 26 points.", "Between 0.5 and 5 eV, a small sphere of it in water absorbs with its most prominent peak at 1.28 eV, where its cross-section for each volume is 20 μm² per μm³ and ε is −2.9 + 4.7i for the polarisation that absorbs most. By 5 eV that cross-section has risen further, to 60. The sphere's plasmon needs ε₁ near −3.5 and a small ε₂.", "From 0.96 eV to 1.18 eV the crystal is hyperbolic: ε₁ is negative for one polarisation and positive for another, and in both larger in size than ε₂. The loss matters least at 1.01 eV, where ε is −12 + 7.9i across c and 7.9 + 5.3i along c. Its lower end is set by the positive ε₁, and just beyond it ε is 4.7 + 5.0i along c. Its upper end is set by the negative ε₁, and just beyond it ε is −5.6 + 5.7i across c."]}, "run_times": {"this_property": ["r²SCAN single point with independent-particle optics (5 atoms, 864 k-points, 60 bands, k·p interpolation between the k-points): 44 s on 4 vCPUs (AMD EPYC)."]}}